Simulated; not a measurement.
{"material": "amorphous SiO₂/largely crystalline HfO₂ with an oxide layer of 75% Dy and 25% Ta", "family": "dipole layers between amorphous silica and largely crystalline hafnia", "design": {"dopant": "Dy", "codopant": "Ta", "share": 25}, "added_cations_1e14_per_cm2": {"Dy": 5.44, "Ta": 1.81}, "method": "Learned potentials made this structure. NEP89 quenched the two films, and PET-MAD relaxed them, and then, with every mass set to 25 u, melted the middle of the stack at 5000 K, held it at 3200 K for 4.5 ps, cooled it to 1400 K in 9 ps and then to 100 K, and relaxed it. r²SCAN in our DFT code at 500 eV (PAW, Γ point, dipole correction) then relaxed it for up to 12 steps, towards 0.12 eV/Å. Atoms tagged 0 stayed where the potentials put them, and those tagged 2 moved as one body. The undoped stacks' and crystalline oxides' values were calculated beforehand in our DFT code, with the same PAW files. A threshold shift is the vacuum step of a blank, which is the same stack with a layer of HfO₂, less this stack's. The learned potential is poor for open 4f shells, so it melted Y in place of Dy, and only the DFT relaxation tells the two apart. There Dy is trivalent, with its 4f electrons held in the core, so their levels are left out of the gap.", "check_against_measurements": "This method missed its check: for six elements, differences between mean shifts were 0.32 V off, where 0.25 was allowed and predicting no change gives 0.44. That supports a large change's direction, and not its size. The other quantities are unchecked. Measured with Dy alone, in other stacks: about −0.25 V from a 1 nm cap, of which an unknown share reached the interface (Van Elshocht et al., Journal of Vacuum Science and Technology B 27, 209, 2009).", "limits": "There is no silicon channel, gate metal or fixed charge, and the layer was put at the interface by hand. The potentials have no explicit long-range electrostatics. PET-MAD's energies favour large dipoles more than r²SCAN's do, so it probably exaggerates differences between layers. The slab's free faces can set its gap. The melt's height is fixed by an assumed volume for each oxide, which the added thickness mostly repeats.", "note": "This is one small glass. Its step scatters from glass to glass by 0.6 to 1.2 V, depending on the layer, so only the mean of many is a prediction. A state's shares are as our DFT code divides it among the atoms, and another division would give other shares.", "caution": "Some of these results are doubtful; see the notes after them.", "zero_of_the_shifts": "The blank only adds HfO₂ to HfO₂, which should shift nothing, yet its vacuum step lies 0.26 ± 0.05 V from that of the stack with no layer, for an unknown cause. So the zero of these shifts is unsure by about that much, and those from the blank were mostly more negative than the measured ones.", "threshold_shift_of_all_cells_V": {"mean": -0.302, "standard_error": 0.072, "cells": 127, "mean_from_the_stack_with_no_layer": -0.039}, "r2SCAN": {"vacuum_step_hafnia_less_silica_eV": -1.358, "slab_gap_eV": 4.335, "highest_filled_state_shares": {"O": 0.95, "Si": 0.0, "Hf": 0.04, "Ta": 0.0, "Dy": 0.0}, "lowest_empty_state_shares": {"O": 0.35, "Si": 0.01, "Hf": 0.16, "Ta": 0.43, "Dy": 0.06}, "threshold_shift_V": -0.025, "largest_force_left_eV_per_angstrom": 0.108, "dopants": {"Dy": {"effective_coordination_number": 4.9, "oxygen_bond_angstrom": 2.23, "share_of_its_oxygens_on_Si": 0.65, "share_of_its_oxygens_on_Hf": 0.42}, "Ta": {"effective_coordination_number": 4.89, "oxygen_bond_angstrom": 1.954, "share_of_its_oxygens_on_Si": 0.4, "share_of_its_oxygens_on_Hf": 0.3}}, "Si_O_Si_bridges": 38, "oxygens_on_one_Si": 20, "O_O_bonds": 0}, "structure_from_the_learned_potentials": {"cell_angstrom": [10.5, 10.5, 30.0], "elements": "O O O O O O O O Si O Si O O O Si O Si O O Si O Si O O Si Si Si O O O Si O O O Si O Si O O O Si O O O O O O O O Si Si Si Si O Si O O O O Si O O Si O Si O Si O O O Si Si Hf O O Hf Hf O O O O Hf O O O O O Hf O Hf O O O O Hf O O Hf O Hf O Hf O O O O O O Hf O O O O Hf Hf Hf O Hf O O Hf O O O Hf O Hf O O O Hf Hf O O Hf O Hf O O O Hf O Hf O O O Ta Dy O O Dy O Dy O O O Dy O O O O Dy O Dy O Ta", "tags": "0010101011011011001010000001111001010101011010001010001011110011101010112121222212122121111211212112121222112222121121221121221221221121111212111111111111111111111111", "positions_angstrom": [[5.346, 7.885, 5.811], [6.791, 5.822, 6.212], [6.326, 0.457, 10.438], [0.037, 2.566, 7.027], [7.218, 9.583, 12.488], [3.437, 4.273, 8.446], [8.779, 7.394, 11.722], [1.665, 0.792, 6.059], [6.572, 0.546, 12.036], [6.698, 8.476, 9.712], [1.586, 2.216, 6.821], [7.211, 4.687, 10.139], [1.643, 9.367, 10.872], [2.336, 8.826, 7.557], [7.28, 10.036, 9.514], [1.768, 3.366, 10.37], [7.77, 0.373, 6.66], [4.191, 5.452, 6.187], [9.901, 6.057, 15.243], [1.474, 7.513, 8.034], [0.402, 6.013, 12.766], [8.383, 5.905, 6.481], [7.542, 0.557, 8.255], [5.347, 9.317, 8.007], [9.937, 8.491, 6.271], [5.214, 8.133, 9.122], [2.143, 9.734, 6.196], [7.219, 5.302, 18.573], [2.741, 2.157, 12.491], [4.964, 0.892, 12.509], [0.79, 10.238, 11.909], [5.153, 6.782, 8.207], [8.458, 3.424, 8.346], [0.595, 1.188, 11.228], [2.932, 2.97, 9.261], [7.487, 1.769, 12.428], [5.375, 6.476, 6.61], [8.309, 8.257, 15.602], [8.534, 5.994, 8.106], [4.049, 8.326, 10.176], [9.028, 3.075, 6.848], [5.078, 6.466, 19.16], [9.679, 5.225, 10.371], [8.937, 9.77, 6.36], [5.197, 7.864, 16.929], [9.098, 7.178, 5.734], [3.725, 9.862, 5.755], [1.899, 6.135, 7.254], [0.326, 3.237, 12.781], [8.52, 4.809, 9.216], [8.584, 8.998, 11.73], [2.922, 4.879, 7.015], [5.168, 9.394, 6.379], [10.449, 7.977, 7.725], [9.737, 7.577, 15.796], [0.84, 8.941, 5.492], [8.697, 9.739, 10.276], [1.507, 10.374, 13.335], [1.559, 4.421, 14.943], [1.298, 2.564, 11.709], [6.382, 10.398, 5.946], [2.355, 1.893, 8.207], [2.555, 8.009, 10.774], [4.092, 2.296, 10.205], [2.504, 5.746, 17.397], [8.192, 1.866, 6.152], [4.245, 2.308, 11.829], [2.261, 3.598, 6.223], [1.781, 7.186, 9.591], [8.988, 4.465, 5.996], [5.547, 7.894, 18.549], [9.554, 5.943, 11.857], [3.922, 2.398, 24.083], [1.867, 1.225, 15.576], [2.633, 4.151, 24.453], [3.413, 8.854, 16.872], [1.256, 4.15, 22.983], [0.134, 9.4, 22.686], [7.914, 5.893, 22.492], [7.908, 9.395, 22.492], [6.105, 2.575, 19.208], [3.918, 9.398, 24.084], [3.264, 8.939, 14.931], [5.387, 5.899, 22.685], [5.072, 7.648, 24.504], [9.138, 3.945, 20.711], [2.66, 9.398, 22.5], [5.491, 4.352, 18.477], [4.182, 7.892, 21.053], [0.023, 4.054, 19.294], [10.057, 0.616, 17.192], [7.878, 7.647, 24.444], [6.693, 0.539, 20.755], [3.978, 4.238, 20.05], [1.255, 7.651, 22.985], [1.216, 2.319, 18.826], [2.627, 0.648, 24.455], [3.017, 9.448, 20.458], [7.226, 7.612, 20.859], [3.924, 5.898, 24.081], [7.139, 0.747, 17.805], [6.507, 4.15, 22.978], [9.908, 6.032, 19.599], [10.319, 7.651, 24.508], [5.074, 4.149, 24.506], [2.63, 7.651, 24.456], [3.746, 2.25, 18.244], [1.435, 4.05, 20.774], [9.167, 9.398, 24.076], [2.664, 5.902, 22.5], [0.136, 2.4, 22.687], [5.383, 9.4, 22.688], [4.012, 0.765, 20.329], [9.169, 2.399, 24.076], [5.166, 0.88, 18.599], [0.217, 0.421, 19.039], [5.07, 0.65, 24.508], [2.813, 2.488, 20.241], [7.877, 0.651, 24.441], [10.317, 0.649, 24.505], [0.514, 7.61, 19.079], [9.141, 0.863, 20.189], [7.88, 4.152, 24.454], [1.193, 4.777, 17.642], [6.5, 0.65, 22.976], [7.91, 2.407, 22.493], [7.926, 9.473, 20.35], [0.139, 5.901, 22.692], [10.321, 4.148, 24.507], [1.52, 0.566, 20.777], [1.253, 0.65, 22.983], [9.168, 5.897, 24.079], [0.325, 8.519, 14.992], [9.805, 9.07, 19.664], [6.503, 7.65, 22.975], [6.982, 8.679, 18.587], [3.406, 6.203, 20.581], [4.618, 0.063, 16.647], [1.87, 9.391, 18.558], [2.662, 2.396, 22.501], [7.957, 5.716, 20.362], [5.384, 2.4, 22.687], [7.802, 2.425, 20.328], [8.971, 2.891, 18.406], [2.484, 6.951, 16.327], [2.756, 7.402, 12.217], [10.33, 4.425, 14.293], [2.208, 2.933, 16.769], [10.239, 7.594, 17.316], [4.491, 9.174, 18.887], [10.352, 0.208, 15.044], [8.695, 4.979, 12.908], [1.857, 7.167, 14.111], [3.768, 4.747, 17.198], [6.659, 4.239, 20.917], [9.453, 3.152, 15.436], [6.911, 9.602, 16.358], [2.448, 6.605, 18.8], [9.869, 9.648, 12.496], [8.08, 0.782, 15.384], [1.615, 7.7, 20.863], [7.08, 3.816, 12.019], [6.635, 3.243, 16.717], [3.317, 0.45, 14.235], [5.008, 3.554, 12.405], [8.125, 2.183, 16.743]]}, "structure_after_r2SCAN": {"cell_angstrom": [10.5, 10.5, 30.0], "elements": "O O O O O O O O Si O Si O O O Si O Si O O Si O Si O O Si Si Si O O O Si O O O Si O Si O O O Si O O O O O O O O Si Si Si Si O Si O O O O Si O O Si O Si O Si O O O Si Si Hf O O Hf Hf O O O O Hf O O O O O Hf O Hf O O O O Hf O O Hf O Hf O Hf O O O O O O Hf O O O O Hf Hf Hf O Hf O O Hf O O O Hf O Hf O O O Hf Hf O O Hf O Hf O O O Hf O Hf O O O Ta Dy O O Dy O Dy O O O Dy O O O O Dy O Dy O Ta", "tags": "0010101011011011001010000001111001010101011010001010001011110011101010112121222212122121111211212112121222112222121121221121221221221121111212111111111111111111111111", "positions_angstrom": [[5.346, 7.885, 5.811], [6.791, 5.822, 6.212], [6.275, 0.426, 10.409], [0.037, 2.566, 7.027], [7.231, 9.673, 12.503], [3.437, 4.273, 8.446], [8.819, 7.467, 11.748], [1.665, 0.792, 6.059], [6.576, 0.614, 11.981], [6.7, 8.46, 9.71], [1.586, 2.216, 6.821], [7.195, 4.72, 10.119], [1.588, 9.314, 10.833], [2.336, 8.826, 7.557], [7.262, 10.026, 9.5], [1.773, 3.411, 10.344], [7.77, 0.373, 6.66], [4.191, 5.452, 6.187], [9.957, 6.087, 15.135], [1.474, 7.513, 8.034], [0.447, 6.02, 12.664], [8.383, 5.905, 6.481], [7.542, 0.557, 8.255], [5.347, 9.317, 8.007], [9.937, 8.491, 6.271], [5.214, 8.133, 9.122], [2.143, 9.734, 6.196], [7.357, 5.342, 18.357], [2.747, 2.205, 12.462], [4.991, 0.976, 12.492], [0.813, 10.268, 11.848], [5.153, 6.782, 8.207], [8.458, 3.424, 8.346], [0.653, 1.201, 11.124], [2.932, 2.97, 9.261], [7.486, 1.866, 12.287], [5.375, 6.476, 6.61], [8.377, 8.304, 15.392], [8.534, 5.994, 8.106], [4.027, 8.371, 10.134], [9.028, 3.075, 6.848], [5.199, 6.497, 18.95], [9.668, 5.26, 10.351], [8.937, 9.77, 6.36], [5.303, 7.9, 16.718], [9.098, 7.178, 5.734], [3.725, 9.862, 5.755], [1.899, 6.135, 7.254], [0.314, 3.226, 12.713], [8.52, 4.809, 9.216], [8.594, 9.069, 11.752], [2.922, 4.879, 7.015], [5.168, 9.394, 6.379], [10.449, 7.977, 7.725], [9.79, 7.62, 15.636], [0.84, 8.941, 5.492], [8.676, 9.772, 10.281], [1.579, 10.434, 13.237], [1.649, 4.516, 14.781], [1.316, 2.577, 11.659], [6.382, 10.398, 5.946], [2.355, 1.893, 8.207], [2.556, 7.997, 10.737], [4.105, 2.324, 10.199], [2.615, 5.761, 17.249], [8.192, 1.866, 6.152], [4.248, 2.379, 11.818], [2.261, 3.598, 6.223], [1.778, 7.157, 9.579], [8.988, 4.465, 5.996], [5.668, 7.923, 18.331], [9.563, 5.992, 11.824], [4.035, 2.453, 23.874], [1.908, 1.222, 15.488], [2.746, 4.206, 24.244], [3.491, 8.863, 16.705], [1.37, 4.205, 22.774], [0.247, 9.456, 22.477], [8.027, 5.948, 22.283], [8.022, 9.45, 22.283], [6.187, 2.602, 19.014], [4.032, 9.453, 23.874], [3.29, 8.946, 14.781], [5.5, 5.954, 22.476], [5.186, 7.703, 24.295], [9.234, 3.996, 20.533], [2.773, 9.454, 22.291], [5.629, 4.391, 18.29], [4.299, 7.931, 20.85], [0.112, 4.089, 19.126], [10.093, 0.626, 17.046], [7.991, 7.702, 24.235], [6.796, 0.587, 20.554], [4.085, 4.262, 19.854], [1.369, 7.706, 22.776], [1.295, 2.362, 18.63], [2.741, 0.704, 24.245], [3.129, 9.474, 20.26], [7.324, 7.665, 20.652], [4.037, 5.953, 23.872], [7.222, 0.76, 17.621], [6.621, 4.205, 22.769], [10.016, 6.075, 19.426], [10.432, 7.706, 24.299], [5.188, 4.204, 24.296], [2.743, 7.706, 24.247], [3.813, 2.26, 18.047], [1.544, 4.094, 20.573], [9.28, 9.453, 23.866], [2.777, 5.957, 22.29], [0.25, 2.456, 22.478], [5.496, 9.456, 22.479], [4.117, 0.797, 20.128], [9.282, 2.454, 23.867], [5.247, 0.919, 18.396], [0.308, 0.454, 18.872], [5.183, 0.705, 24.298], [2.914, 2.52, 20.036], [7.99, 0.706, 24.232], [10.43, 0.704, 24.296], [0.612, 7.644, 18.895], [9.241, 0.899, 20.016], [7.993, 4.207, 24.244], [1.283, 4.825, 17.478], [6.613, 0.705, 22.766], [8.024, 2.462, 22.283], [8.025, 9.525, 20.137], [0.253, 5.956, 22.483], [10.435, 4.203, 24.298], [1.631, 0.62, 20.574], [1.367, 0.705, 22.774], [9.282, 5.952, 23.869], [0.409, 8.524, 14.84], [9.917, 9.102, 19.502], [6.616, 7.705, 22.766], [7.09, 8.724, 18.368], [3.539, 6.232, 20.391], [4.696, 0.093, 16.42], [1.969, 9.42, 18.356], [2.775, 2.451, 22.292], [8.066, 5.778, 20.148], [5.498, 2.456, 22.478], [7.899, 2.469, 20.121], [9.05, 2.905, 18.253], [2.594, 6.973, 16.198], [2.823, 7.377, 12.157], [10.392, 4.457, 14.198], [2.273, 2.968, 16.61], [10.277, 7.654, 17.161], [4.599, 9.194, 18.68], [10.43, 0.206, 14.9], [8.72, 5.03, 12.883], [1.92, 7.098, 14.029], [3.87, 4.763, 17.034], [6.756, 4.301, 20.69], [9.598, 3.177, 15.379], [6.966, 9.651, 16.131], [2.557, 6.628, 18.639], [9.874, 9.768, 12.488], [8.18, 0.822, 15.199], [1.727, 7.761, 20.665], [7.052, 3.923, 12.023], [6.738, 3.259, 16.532], [3.402, 0.467, 14.184], [4.98, 3.634, 12.411], [8.224, 2.189, 16.585]]}, "notes_on_the_results": {"known_limit": "Where our DFT code holds a lanthanide's 4f shell in the core, it uses pslibrary's PAW files with an added f projector. That projector was set by agreement with VASP, so a repeat in VASP isn't wholly independent. "}, "run_times": ["melt and quench of 2 cells with the learned potential PET-MAD, 64 runs (166 atoms): 2,088 to 6,981 s each on 4 vCPUs (AMD EPYC, Intel Xeon).", "r²SCAN relaxation in our DFT code, 127 runs (166 atoms): 126 to 1,321 s each on 16 vCPUs (AMD EPYC, Intel Xeon).", "HSE06 single point in our DFT code, 4 runs (166 atoms): 553 to 970 s each on 16 vCPUs (AMD EPYC, Intel Xeon)."]}